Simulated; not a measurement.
{"formula": "CaIrO3", "space_group": "Pnma", "property": "surface energy and work function", "of": {"face": "(0 1 0)", "terminations": ["CaO, with O at 1.51 Å beneath it as cut", "O, with Ir at 0.41 Å beneath it as cut"]}, "method": {"name": "r²SCAN on a slab", "program": "dft", "known_error": "In our r²SCAN tests on four faces of Fe and Ni, work functions were 0.25 to 1.0 eV too low, and Fe's mean surface energy matched measurement; other magnets' are untested."}, "notes": ["The slab was started in the crystal's magnetic order, and no other was tried at the face.", "The surface stress is rough: in our test on one face of a metal, it went from 0.8 to 1.9 N/m with the mesh and the thickness.", "The moments are sizes, for each element's outermost atoms, however deep those lie. Each is within a sphere whose radius is about 0.4 of its atom's shortest bond, so a change in that bond at the face changes the value by that alone.", "The cut breaks 20.1 Ca–O (2.29 to 2.68 Å) and 6.7 Ir–O (2.01 Å) bonds per nm², for the two new faces together.", "The slab's two sides differ, so its energy and stress are their means, and any pair of numbers is in the order of the terminations.", "The slab is bare and stoichiometric. A learned potential (PET-OMat) chose its cut and starting positions, from which r²SCAN relaxed it, with its middle held. A reconstruction may have been missed, and no other thickness was tried.", "The values leave out spin–orbit coupling.", "The remaining notes are on the crystal's structure and ground state.", "A real form can lie above another if it is made at high pressure or temperature. DFT can also misrank two forms, as r²SCAN puts rutile above anatase, and hcp Co above bcc.", "Without a U, r²SCAN can turn an insulating oxide or halide with moments into a metal.", "r²SCAN can give a metal moments that are too large, or that the real one lacks, and can choose the wrong order."], "caution": "The crystal's structure or ground state is in some doubt; see the notes after the results.", "values": {"mean_surface_energy_J_per_m2": 1.42, "work_function_eV": [2.96, 5.42], "mean_tensile_surface_stress_averaged_over_directions_N_per_m": 2.0, "outer_atoms_move_out_from_slab_middle_A": [{"Ca": -0.17, "O": 0.05}, {"O": 0.06}], "moment_within_spheres_of_topmost_atoms_μB": [{"Ir": 0.46}, {"Ir": 0.0}], "their_moment_within_spheres_in_the_crystal_μB": [{"Ir": 0.46}, {"Ir": 0.46}]}, "structure": {"cell": {"a": 5.632, "b": 7.657, "c": 5.296}, "sites": [["Ca", "4c", 0.0653, 0.25, 0.4798], ["Ir", "4a", 0, 0, 0], ["O", "4c", 0.4593, 0.25, 0.6082], ["O", "8d", 0.1965, 0.5532, 0.69]], "relaxed_in": "r²SCAN", "starting_structure": "a calculated one from the Materials Project", "slab": {"atoms": 40, "thickness_A": 15.3, "surface_cell": {"a": 5.3, "b": 5.63, "gamma": 90.0}}}, "ground_state": {"method": "r²SCAN", "program": "dft", "energy_above_hull_meV_per_atom": 39, "magnetic_order": "ferromagnetic"}, "notes_on_the_results": {"notes": ["The remaining notes are on the crystal's structure and ground state.", "The crystal lies 39 meV per atom above another structure of this formula, a measured one (COD 9010357) in space group Cmcm.", "The moments vanish in a run with spin–orbit coupling, so the magnetic order that is given may exist only without it."]}, "run_times": {"this_property": ["The learned potential PET-OMat, first guess at the structure, which DFT may not use (20 atoms): 11 s on 4 vCPUs (Intel Xeon).", "The learned potential PET-OMat, screening and relaxations of candidate slabs, 4 runs: from 1.7 min (at most 96 atoms, 1 face) to 6.0 min (at most 96 atoms, 11 faces) on 16 vCPUs (AMD EPYC), summing to 15 min.", "r²SCAN relaxation in a fixed cell, 4 runs (40 atoms, spin-polarised, cell with vacuum): from 2.4 min (35 k-points, 7 steps) to 3.3 min (35 k-points, 8 steps) on 16 vCPUs (AMD EPYC), summing to 11 min.", "r²SCAN single point, 5 runs (spin-polarised): from 45 s (20 atoms, 1,040 k-points) to 3.4 min (40 atoms, 88 k-points, cell with vacuum) on 16 vCPUs (AMD EPYC), summing to 11 min.", "r²SCAN single point (20 atoms, 990 k-points, spin-polarised): 4 s on one H100 GPU.", "Together these used 9.9 vCPU-hours and 4 s of an H100.", "These runs were for 3 cuts of its faces together."]}}